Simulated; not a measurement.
{"formula": "ZnZrN2", "space_group": "P3m1", "property": "dielectric response", "method": {"name": "r²SCAN perturbation theory, at 0 K", "program": "dft", "known_error": "In our tests against measurements, in r²SCAN, electronic permittivities over 5, in transition metals' compounds, were typically 16% too high (12 crystals), and static ones from 20 to 40 were 16% off (20, mostly measured at room temperature)."}, "notes": ["The indices and the reflectance, at normal incidence, hold well below the gap and above the vibrations, and the polarisability is by Clausius and Mossotti's relation. A single permittivity is a mean over directions, and the single index and the reflectance follow from the mean electronic permittivity. The principal indices are listed lowest first, and the birefringence is their spread.", "Tensors have x along a and y in the plane of a and b, and a Born tensor is that of the atom at its site's listed position, with a row for each direction of the field. An element's sites are numbered in the structure's order.", "The listed frequencies are harmonic, at Γ and transverse, with each degenerate set given once. Stability away from Γ wasn't calculated.", "The static permittivity is for a cell that keeps its shape, so it leaves out any part from a piezoelectric strain.", "The remaining notes are on the crystal's structure and ground state.", "The gap in r²SCAN is typically 20 to 30% too narrow, by our tests."], "values": {"static_permittivity": 36.6, "electronic_permittivity": 7.94, "ionic_permittivity": 28.7, "refractive_index": 2.82, "principal_refractive_indices": [2.623, 2.911, 2.911], "birefringence": 0.289, "reflectance_below_the_gap": 0.227, "electronic_polarisability_Å3_per_formula_unit": 8.19, "static_permittivity_tensor": [[47.9, 0, 0], [0, 47.9, 0], [0, 0, 14.0]], "electronic_permittivity_tensor": [[8.48, 0, 0], [0, 8.48, 0], [0, 0, 6.88]], "born_charges_e": [{"site": "Zn", "mean": 2.07, "tensor": [[1.83, 0, 0], [0, 1.83, 0], [0, 0, 2.55]]}, {"site": "Zr", "mean": 5.28, "tensor": [[6.27, 0, 0], [0, 6.27, 0], [0, 0, 3.31]]}, {"site": "N1", "mean": -3.74, "tensor": [[-4.08, 0, 0], [0, -4.08, 0], [0, 0, -3.06]]}, {"site": "N2", "mean": -3.62, "tensor": [[-4.02, 0, 0], [0, -4.02, 0], [0, 0, -2.8]]}], "infrared_active_frequencies_cm-1": [100, 271, 300, 432, 478, 688], "permittivity_that_each_adds": [2.03, 23.7, 0.09, 2.14, 0.57, 0.16], "other_optical_frequencies_cm-1": [], "highest_polar_longitudinal_frequency_cm-1": 735}, "structure": {"cell": {"a": 3.279, "c": 5.275}, "sites": [["Zn", "1a", 0, 0, 0], ["Zr", "1b", "1/3", "2/3", 0.448], ["N", "1a", 0, 0, 0.6332], ["N", "1c", "2/3", "1/3", 0.1899]], "relaxed_in": "r²SCAN", "starting_structure": "a calculated one from the Materials Project"}, "ground_state": {"method": "r²SCAN", "program": "dft", "energy_above_hull_meV_per_atom": 0, "magnetic_order": "none"}, "notes_on_the_results": {"notes": ["Of the 28.7 that the ions add to the mean permittivity, 23.7 comes from the vibration at 271 cm⁻¹ (kinetic energy 86% N). The lowest vibration that adds 0.1 or more is at 100 cm⁻¹ (59% Zn and 39% Zr), and adds 2.03. The polar vibrations' mean frequency, weighted by what each adds and taken over inverse squares, is 230 cm⁻¹.", "The lowest optical vibration's kinetic energy is 59% Zn and 39% Zr, and the highest one's 98% N."]}, "run_times": {"this_property": ["r²SCAN DFPT Γ-point phonons, permittivity and Born charges with their ground state (4 atoms, 240 k-points, 960-point k-mesh for the field's response in a reduced basis): 3.8 min on 4 vCPUs (AMD EPYC)."]}}